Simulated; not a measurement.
{"formula": "La2SiO5", "space_group": "P2_1/c", "property": "infrared spectrum", "method": {"name": "r²SCAN, from the harmonic vibrations at Γ and the Born charges", "program": "dft", "known_error": "In our tests of r²SCAN on 200 measured infrared and Raman lines of 41 crystals, half of the frequencies were within 1.6% and nine in ten within 7%, soft ones worst, but no intensity was compared with a measurement."}, "notes": ["By symmetry, the optical modes are 24Ag + 24Bg, seen in Raman spectra alone; and 23Au + 22Bu, seen in infrared spectra alone.", "The lines are at their harmonic, transverse frequencies. Stability away from Γ wasn't calculated. Only some are described one by one, mostly the strongest. Intensities are areas, averaged over directions and for a mole of the formula as it's written. A relative one has the largest as 100, and is null where symmetry forbids the line. Brackets give the direction of the field that is absorbed. Only the main shares of the kinetic energy are given. A line with no motion named may still stretch bonds.", "The remaining notes are on the crystal's structure and ground state.", "The gap in r²SCAN is typically 20 to 30% too narrow, by our tests."], "caution": "Some of these results are doubtful; see the notes after them.", "values": {"infrared_active_lines": 45, "strongest_line_cm-1": 842, "its_intensity_km_per_mol": 811, "total_intensity_km_per_mol": 6648, "highest_polar_longitudinal_frequency_cm-1": 1024, "lines": [{"frequency_cm-1": 83, "symmetry": "Bg", "relative_intensity": null, "raman_active": true, "kinetic_energy": "La 77%, O 19%"}, {"frequency_cm-1": 189, "symmetry": "Bu (⊥ b)", "relative_intensity": 52, "raman_active": false, "kinetic_energy": "O 64%, La 25%", "motion": "stretches La–O"}, {"frequency_cm-1": 216, "symmetry": "Bu (⊥ b)", "relative_intensity": 52, "raman_active": false, "kinetic_energy": "O 60%, La 31%", "motion": "stretches La–O"}, {"frequency_cm-1": 227, "symmetry": "Bu (⊥ b)", "relative_intensity": 66, "raman_active": false, "kinetic_energy": "O 72%, La 23%", "motion": "stretches La–O"}, {"frequency_cm-1": 292, "symmetry": "Au (∥ b)", "relative_intensity": 68, "raman_active": false, "kinetic_energy": "O 94%", "motion": "stretches La–O"}, {"frequency_cm-1": 842, "symmetry": "Bu (⊥ b)", "relative_intensity": 100, "raman_active": false, "kinetic_energy": "O 60%, Si 40%", "motion": "stretches Si–O antisymmetrically"}, {"frequency_cm-1": 883, "symmetry": "Au (∥ b)", "relative_intensity": 48, "raman_active": false, "kinetic_energy": "O 56%, Si 44%", "motion": "stretches Si–O antisymmetrically"}, {"frequency_cm-1": 897, "symmetry": "Bu (⊥ b)", "relative_intensity": 94, "raman_active": false, "kinetic_energy": "O 57%, Si 43%", "motion": "stretches Si–O antisymmetrically"}, {"frequency_cm-1": 965, "symmetry": "Au (∥ b)", "relative_intensity": 51, "raman_active": false, "kinetic_energy": "O 56%, Si 44%", "motion": "stretches Si–O antisymmetrically"}, {"frequency_cm-1": 995, "symmetry": "Bu (⊥ b)", "relative_intensity": 31, "raman_active": false, "kinetic_energy": "O 55%, Si 44%", "motion": "stretches Si–O antisymmetrically"}], "all_absorbing_lines_cm-1": [88, 90, 97, 111, 115, 141, 151, 152, 168, 174, 177, 183, 189, 210, 216, 222, 227, 237, 244, 254, 259, 292, 304, 313, 333, 352, 381, 407, 407, 453, 457, 473, 477, 512, 514, 541, 551, 841, 842, 850, 854, 883, 897, 965, 995], "their_relative_intensities": [0, 1, 2, 4, 1, 4, 14, 1, 6, 2, 5, 18, 52, 29, 52, 1, 66, 0, 9, 8, 1, 68, 2, 32, 13, 22, 2, 5, 0, 9, 0, 17, 0, 19, 12, 5, 0, 9, 100, 3, 4, 48, 94, 51, 31]}, "structure": {"cell": {"a": 9.306, "b": 7.591, "c": 7.023, "beta": 108.85}, "sites": [["La", "4e", 0.0106, 0.125, 0.233], ["La", "4e", 0.3895, 0.1566, 0.0946], ["Si", "4e", 0.299, 0.5756, 0.0421], ["O", "4e", 0.112, 0.1269, 0.9531], ["O", "4e", 0.1207, 0.6314, 0.9945], ["O", "4e", 0.2916, 0.0724, 0.3674], ["O", "4e", 0.3656, 0.0371, 0.7514], ["O", "4e", 0.4087, 0.7414, 0.053]], "relaxed_in": "r²SCAN", "starting_structure": "a calculated one from the Materials Project"}, "ground_state": {"method": "r²SCAN", "program": "dft", "energy_above_hull_meV_per_atom": 0, "magnetic_order": "none"}, "notes_on_the_results": {"notes": ["The second strongest line, at 897 cm⁻¹, is 94% as strong as the strongest, so a small error could make them change places.", "The Born charges, as means over directions and each element's atoms, are 4.06 for La, 3.16 for Si and −2.26 for O.", "The remaining notes are on the crystal's structure and ground state.", "Learned potentials relaxed some other structures of this formula and put them higher, and DFT didn't calculate them, so one may still be lower."]}, "run_times": {"this_property": ["r²SCAN DFPT Γ-point phonons, permittivity and Born charges with their ground state (32 atoms, 24 k-points): 14 min on 16 vCPUs (Intel Xeon 6975P-C)."]}}